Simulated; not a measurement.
{"formula": "CaCuP", "space_group": "P6_3/mmc", "property": "point defect", "of": {"defect": "Mg on Cu's site"}, "method": {"name": "HSE06 supercell at one k-point, with the atoms held where r²SCAN left them after a search in PBEsol, and corrected for its size", "program": "VASP 6.6.1, with our DFT code for the band gap and the permittivities, and pydefect 0.10.1 for the correction", "known_error": "Twenty donors' levels were 0.13 eV from measured ones on average, but the eight deeper than 0.1 eV were 0.3 off and the worst 1.2; those tests had no host whose gap r²SCAN closes."}, "notes": ["Charges from +1 to −1 were calculated, in a supercell of 48 atoms whose images lie 10.5 Å apart. There, at one mean-value k-point, away from Γ, VASP relaxed eight defect structures with PBEsol, and then, with r²SCAN, the best at each charge that the defect held. A relaxation stops, often at its first step in the second functional, once it is predicted to gain under 4 meV more in the first or 8 meV in the second, and that gain is counted. One that runs out of steps may have up to 50 meV left. The size correction (after Kumagai and Oba) uses a static permittivity of 16.1 to 19.3 by axis, from our DFT code's perturbation theory with r²SCAN. That functional gives this crystal next to no gap, so the permittivity is a rough one, from a coarse k-mesh that avoids the points of high symmetry, and with the response to a field in HSE06.", "A shallow level's depth isn't the hybrid's own, since the model takes its mass and permittivity from the study in r²SCAN."], "caution": "Some of these results are doubtful; see the notes after them.", "values": {"host_band_gap_eV": 0.41, "stable_charges": [1, 0], "transition_levels": [{"charges": "+1/0", "above_valence_band_eV": 0.38, "below_conduction_band_eV": 0.04, "kind": "shallow donor"}]}, "structure": {"cell": {"a": 4.01, "c": 7.895}, "sites": [["Ca", "2a", 0, 0, 0], ["Cu", "2c", "1/3", "2/3", 0.25], ["P", "2d", "1/3", "2/3", 0.75]], "relaxed_in": "r²SCAN", "starting_structure": "a calculated one from the Materials Project"}, "ground_state": {"method": "r²SCAN", "program": "our DFT code", "energy_above_hull_meV_per_atom": 0, "magnetic_order": "none"}, "notes_on_the_results": {"notes": ["VASP then ran HSE06 on two of the defect's structures and on the perfect cell, with the atoms held. Those are the states that were stable in r²SCAN or might become so, and the hybrid hasn't tested any other charge. The valence-band top is the perfect cell's highest level, moved by r²SCAN's step from its k-point to the true top, and the gap of 0.4 eV is HSE06's by our DFT code.", "As the Fermi level rises through the gap, the defect's charge goes from +1 to 0. (+1/0) is shallow: no deeper state of its electron was found, and a hydrogen-like model with a calculated band mass of 0.75 free-electron masses binds it by roughly 0.035 eV. No negative state was found to be stable in the gap.", "Counting from the valence-band top, the study from r²SCAN's energies, in the same gap, has (+1/0) shallow, about 0.035 eV from the conduction-band bottom by a hydrogen-like model.", "At a charge of +1, it has 3 P at 2.40 Å, where Cu had 3 P at 2.32 Å.", "In HSE06 some of the charge is in a band at a charge of 0, so that state is left out.", "At a charge of −1 the extra electrons spread widely from each of the search's usual starting structures that settled in PBEsol, whose conduction band lies too low. So four distorted starting structures were relaxed again at a k-point where that band lies 0.12 eV higher. None gave a settled structure with those electrons localised in the gap. A DX centre isn't ruled out.", "These further numbers aren't settled. A state at a charge of 0 isn't counted, since some of the charge is in a band. If it is counted, then by HSE06's own states, at +1 and 0, (+1/0) lies 0.00 eV inside the conduction band. The energy of so spread an electron depends on the cell. At its one k-point, the perfect crystal's lowest empty level lies 0.27 eV above the conduction-band bottom, and the electron gains up to 0.15 eV by exchange with itself.", "With so narrow a gap in r²SCAN the bands are far from parabolic, so the band mass is rough, and so is a shallow level's depth. Only the nearest neighbours are listed, so longer bonds may be left out.", "In r²SCAN the crystal's bands meet or nearly do, so its step to the valence-band top is rough.", "The remaining notes are on the crystal's structure and ground state.", "The ground state's bands, in r²SCAN, touch or overlap only slightly, and that functional can close a real gap."]}, "run_times": {"this_property": ["Our DFT code, r²SCAN single point (6 atoms, 108 k-points): 5 s on 4 vCPUs (AMD EPYC).", "Our DFT code, HSE06 single point with band energies (6 atoms, 196 k-points, bands at 2 k-points): 32 s on 16 vCPUs (AMD EPYC).", "Our DFT code, r²SCAN single point with band energies (6 atoms, 196 k-points, bands at 4 k-points): 7 s on 4 vCPUs (AMD EPYC).", "Our DFT code, r²SCAN DFPT permittivity and Born charges with their ground state (6 atoms, 108 k-points): 2.4 min on 4 vCPUs (AMD EPYC).", "Our DFT code, HSE06 DFPT permittivity and Born charges with their ground state (6 atoms, 108 k-points): 12 min on 16 vCPUs (AMD EPYC).", "Our DFT code, r²SCAN DFPT Γ-point phonons with their ground state (6 atoms, 108 k-points): 7.9 min on 4 vCPUs (AMD EPYC).", "pydefect, finite-size charge corrections, 8 runs: 2 to 3 s each on 4 vCPUs, summing to 21 s.", "Its runs, timed or not, include those on the perfect crystal, and the semilocal search for the defect's structures."]}}